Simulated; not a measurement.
{"formula": "Sr2HfTaO6", "space_group": "Fm-3m", "property": "electric field gradients and quadrupole couplings", "method": {"name": "r²SCAN", "program": "dft", "known_error": "In our tests on 74 crystals, 83 quadrupole couplings of various elements lay typically 10% from the measured ones, and within 25% four times in five, though small ones can be far off."}, "notes": ["The gradients are for atoms at rest. Vzz is the tensor's principal value of largest size. A coupling is the size of eQVzz/h, for the isotope's tabulated quadrupole moment Q (Stone, IAEA, INDC(NDS)-0833, 2021).", "Spin–orbit coupling is left out, which can move the gradients at and beside Hf and Ta. In our tests it moved some heavy elements' by next to nothing, and Bi's in Bi₂Se₃ by over half."], "structure": {"cell": {"a": 8.147}, "sites": [["Sr", "8c", 0.25, 0.25, 0.25], ["Hf", "4a", 0, 0, 0], ["Ta", "4b", 0.5, 0.5, 0.5], ["O", "24e", 0.2539, 0, 0]], "relaxed_in": "r²SCAN", "starting_structure": "a calculated one from the Alexandria database"}, "values": {"sites": {"Sr": {"Vzz_1e21_V_per_m2": 0.0}, "Hf": {"Vzz_1e21_V_per_m2": 0.0}, "Ta": {"Vzz_1e21_V_per_m2": 0.0}, "O": {"Vzz_1e21_V_per_m2": -0.7, "asymmetry": 0.0, "Vzz_axis": "along ⟨100⟩ (along its bonds to Hf and Ta)", "isotope": "17O", "quadrupole_coupling_size_MHz": 0.433, "highest_NQR_line_MHz": 0.13}}}, "ground_state": {"method": "r²SCAN", "program": "dft", "energy_above_hull_meV_per_atom": 75, "magnetic_order": "none"}, "notes_on_the_results": {"notes": ["Among the atoms of O, Vzz lies along 3 different directions.", "By Löwdin's projections, O's p orbital along the axis of Vzz holds 1.65 electrons, and the two across it 1.67 each on average. These counts move charge from anions to cations, so they compare only between sites with like neighbours, and to about 0.03 electron. In our tests an imbalance of under 0.2 electron followed the gradient poorly."]}, "run_times": {"this_property": ["r²SCAN single point with electric field gradients, 2 runs (10 atoms): 12 s (11×11×11 k-mesh) and 17 s (14×14×14 k-mesh) on 4 vCPUs (AMD EPYC).", "r²SCAN single point (10 atoms, 9×9×9 k-mesh): 10 s on 4 vCPUs (AMD EPYC).", "Together these used 2.6 vCPU-minutes."]}}